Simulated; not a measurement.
{"material": "PdSb on 6H-SiC(0001)", "family": "contacts to silicon carbide", "design": {"semiconductor": "6H-SiC", "face": "(0001)", "contact": "PdSb"}, "name": "PdSb on 6H-SiC(0001)", "semiconductor": "6H-SiC", "semiconductor_face": "(0001)", "contact": "PdSb", "contact_structure": "relaxed from COD 1538673", "contact_space_group": "P6_3/mmc", "spin": "none, so any magnetic order is left out", "terminating_element": null, "segregated_element": null, "method": "Periodic cells of alternating semiconductor and contact, each with two interfaces and its own orientation of the contact, which takes the strain. The learned potential PET-MAD chose each cell's endings and arrangement. Our DFT code then relaxed all but the semiconductor's middle in r²SCAN (PAW, 480 eV). A barrier joins r²SCAN's Fermi level to the bulk's HSE06 band edges through the electrostatic potential in that middle, with spin–orbit coupling in the valence edge. It is the named face's, and the interface energy is the mean of that face's and the opposite one's. The interface energy is against the bulk semiconductor and the strained contact, whose strain energy is the learned potential's, at the chemical potentials given, which are in the middle of any range that is left free, and against the pure element for any added atoms. That with no reservoir has each cell at the potentials that favour it least, of those that the two crystals allow. A relaxation has settled once its forces are under 0.12 eV/Å and the next step promises under 0.03 eV, or once they are under 0.35 eV/Å and two steps have gained under 0.03 eV.", "check_against_measurements": {"summary": "This method failed its comparison with measurements on such contacts. Against 8 published barriers of cleanly laid or reacted contacts on bare 6H-SiC, it was 0.39 eV off (root mean square), and 0.18 eV too high on average. Seven more, on oxygen-covered 3C-SiC, were 0.71 eV too low. Over all 15, the difference between two contacts was 0.51 eV off, which is worse than the 0.41 eV of predicting none, and had the right sign in only 12 of 23 pairs that differ by 0.2 eV or more. Most compounds, and interface energies, are unchecked. The calculated gaps are 0.11 to 0.14 eV under the measured ones in Hara's thesis (Kyoto University). So these values are this method's, and aren't known to be a real contact's.", "properties": {}}, "notes": ["with one cell, the barrier is that of the arrangement found, and another search could give a different one", "on this polar face the barrier is rough, as the potential's slope in the semiconductor's middle is followed in a straight line to the face", "every interface is clean and at 0 K; the search lets the outer 3 to 4 Å of each crystal mix, which for a reactive metal can take up most or all of the contact, as that may be only 11 Å thick", "the search is short and can miss the lowest arrangement, and the barriers have no image lowering or band bending", "the k-mesh is shifted to leave out the zone's centre, so states at a band's very edge aren't sampled; a negative barrier means that the Fermi level lies in the band, and its size is rough", "VASP supplied the band edges' small steps from the k-mesh to the true extrema, and the spin–orbit shift", "the search could add or remove outer atoms, so the element that meets the contact needn't be the one that usually ends this face"], "electron_barrier_eV": 1.37, "hole_barrier_eV": 1.54, "hse06_band_gap_eV": 2.91, "interface_energy_J_per_m2": 1.52, "interface_energy_with_no_reservoir_J_per_m2": 2.17, "values_are": "means over the cells", "cells_without_a_result": 0, "barrier_standard_error_eV": 0.27, "barrier_standard_error_is": "from the 0.27 eV by which such a contact's cells usually scatter", "chemical_potentials_against_the_elements_eV": {"Si": -0.36, "C": -0.36, "Pd": -0.44, "Sb": -0.44}, "cells": [{"contact_face": "(0001)", "contact_strains_percent": [-0.9, -0.9], "area_angstrom2": 57.4, "formula": "C63Pd25Sb20Si70", "electron_barrier_eV": 1.37, "hole_barrier_eV": 1.54, "interface_energy_J_per_m2": 1.52, "rough_electron_barrier_at_the_opposite_face_eV": 0.98, "k_mesh": [4, 4, 1], "largest_force_eV_per_angstrom": 0.101, "relaxation_settled": true, "thickest_mixed_layer_angstrom": 0.0, "contact_atoms": 45, "contact_atoms_over_3.6_angstrom_from_the_semiconductors": 29, "structure_from_the_learned_potential": {"lattice_angstrom": [[-1.538, 7.993, 0.0], [-6.153, -5.329, 0.0], [0.125, 1.136, 40.648]], "species": ["Pd", "Pd", "Pd", "Pd", "Sb", "Sb", "Sb", "Sb", "Pd", "Pd", "Pd", "Pd", "Pd", "Si", "Si", "Si", "Si", "Si", "Si", "Si", "C", "C", "C", "C", "C", "C", "C", "Si", "Si", "Si", "Si", "Si", "Si", "Si", "C", "C", "C", "C", "C", "C", "C", "Si", "Si", "Si", "Si", "Si", "Si", "Si", "C", "C", "C", "C", "C", "C", "C", "Si", "Si", "Si", "Si", "Si", "Si", "Si", "C", "C", "C", "C", "C", "C", "C", "Si", "Si", "Si", "Si", "Si", "Si", "Si", "C", "C", "C", "C", "C", "C", "C", "Si", "Si", "Si", "Si", "Si", "Si", "Si", "C", "C", "C", "C", "C", "C", "C", "Si", "Si", "Si", "Si", "Si", "Si", "Si", "C", "C", "C", "C", "C", "C", "C", "Si", "Si", "Si", "Si", "Si", "Si", "Si", "C", "C", "C", "C", "C", "C", "C", "Si", "Si", "Si", "Si", "Si", "Si", "Si", "C", "C", "C", "C", "C", "C", "C", "Si", "Si", "Si", "Si", "Si", "Si", "Si", "Pd", "Pd", "Pd", "Pd", "Sb", "Sb", "Sb", "Sb", "Pd", "Pd", "Pd", "Pd", "Sb", "Sb", "Sb", "Sb", "Pd", "Pd", "Pd", "Pd", "Sb", "Sb", "Sb", "Sb", "Pd", "Pd", "Pd", "Pd", "Sb", "Sb", "Sb", "Sb"], "cartesian_positions_angstrom": [[-1.536, 4.435, -16.849], [-0.753, 0.339, -16.846], [-3.915, -2.17, -16.841], [-4.51, 1.815, -16.836], [-6.134, 3.551, -15.657], [-3.16, 6.184, -15.474], [-2.208, 2.146, -15.471], [-5.361, -0.349, -15.474], [-1.535, 4.439, -13.9], [-1.752, 7.783, -13.73], [-4.3, 2.576, -13.737], [-4.703, -2.368, -13.728], [-3.076, -0.009, -13.51], [-6.14, 3.547, -12.402], [-7.194, 0.78, -12.259], [-3.232, 4.036, -12.258], [-6.502, -2.154, -12.253], [-4.828, 0.872, -12.193], [-1.449, 1.077, -12.193], [-2.962, -1.96, -12.194], [-6.154, 3.551, -10.447], [-1.512, 6.204, -10.413], [-6.179, -1.792, -10.41], [-3.079, 3.581, -10.411], [-1.532, 0.865, -10.347], [-4.6, 0.903, -10.347], [-3.099, -1.773, -10.347], [-1.53, -0.908, -9.768], [-4.636, -0.89, -9.767], [-3.067, 1.792, -9.767], [-1.54, 4.441, -9.753], [-6.145, -3.565, -9.749], [-6.149, 1.789, -9.748], [-4.631, 4.437, -9.748], [-1.532, -0.898, -7.882], [-4.627, -0.89, -7.881], [-3.073, 1.786, -7.882], [-1.54, 4.441, -7.873], [-6.146, -3.557, -7.87], [-4.623, 4.435, -7.869], [-6.155, 1.784, -7.869], [-3.077, -0.001, -7.25], [-1.534, 2.664, -7.234], [-3.08, 5.324, -7.233], [-6.157, 0.003, -7.234], [-6.155, -5.331, -7.229], [-4.617, -2.664, -7.229], [-4.614, 2.664, -7.229], [-4.616, -2.663, -5.343], [-6.155, 0.001, -5.346], [-3.078, -0.0, -5.356], [-4.615, 2.663, -5.342], [-0.003, -0.001, -5.342], [-1.538, 2.664, -5.346], [-3.079, 5.327, -5.345], [-6.154, -3.553, -4.715], [-1.539, 4.441, -4.716], [-4.615, -0.886, -4.718], [-6.154, 1.776, -4.715], [-1.541, -0.889, -4.718], [-3.076, 1.774, -4.718], [-4.616, 4.44, -4.715], [-6.153, -3.553, -2.831], [-1.538, 4.441, -2.831], [-4.615, -0.888, -2.831], [-6.153, 1.776, -2.831], [-1.538, -0.888, -2.831], [-3.077, 1.776, -2.831], [-4.615, 4.441, -2.831], [-1.538, 0.888, -2.204], [-3.077, 3.553, -2.204], [-6.153, -1.776, -2.204], [-1.538, 6.217, -2.204], [-3.077, -1.776, -2.204], [-4.615, 0.888, -2.204], [-6.153, 3.553, -2.204], [-1.538, 0.888, -0.317], [-3.077, 3.553, -0.317], [-6.153, -1.776, -0.317], [-1.538, 6.217, -0.317], [-3.077, -1.776, -0.317], [-4.615, 0.888, -0.317], [-6.153, 3.553, -0.317], [-4.615, -2.664, 0.314], [-6.153, 0.0, 0.314], [-3.077, 0.0, 0.314], [-4.615, 2.664, 0.314], [0.0, 0.0, 0.314], [-1.538, 2.664, 0.314], [-3.077, 5.329, 0.314], [-4.615, -2.664, 2.206], [-6.153, 0.0, 2.206], [-3.077, 0.0, 2.206], [-4.615, 2.664, 2.206], [0.0, 0.0, 2.206], [-1.538, 2.664, 2.206], [-3.077, 5.329, 2.206], [-1.538, 0.888, 2.831], [-3.077, 3.553, 2.831], [-6.153, -1.776, 2.831], [-1.538, 6.217, 2.831], [-3.077, -1.776, 2.831], [-4.615, 0.888, 2.831], [-6.153, 3.553, 2.831], [-1.539, 0.888, 4.718], [-3.073, 3.559, 4.72], [-6.154, -1.779, 4.723], [-1.537, 6.217, 4.724], [-3.078, -1.774, 4.722], [-4.618, 0.892, 4.722], [-6.153, 3.55, 4.727], [-6.156, -3.558, 5.349], [-1.533, 4.443, 5.353], [-4.62, -0.886, 5.342], [-6.157, 1.774, 5.358], [-1.536, -0.888, 5.343], [-3.076, 1.783, 5.336], [-4.614, 4.442, 5.345], [-3.076, 1.789, 7.217], [-4.621, -0.885, 7.232], [-1.537, -0.887, 7.234], [-4.61, 4.442, 7.24], [-6.158, -3.562, 7.244], [-1.527, 4.444, 7.256], [-6.162, 1.774, 7.264], [-3.078, 0.014, 7.823], [-4.621, -2.663, 7.844], [-3.068, 5.335, 7.857], [-4.615, 2.657, 7.858], [-1.54, 2.662, 7.869], [-1.55, 7.99, 7.9], [-6.141, 0.001, 7.902], [-3.08, 0.038, 9.685], [-4.617, -2.667, 9.733], [-4.624, 2.648, 9.757], [-1.536, 2.669, 9.771], [-3.067, 5.334, 9.774], [-0.034, -0.013, 9.832], [-6.125, -0.004, 9.851], [-4.619, 4.43, 10.287], [-1.526, 4.438, 10.399], [-4.54, -0.904, 10.417], [-1.629, -0.886, 10.418], [-3.078, 1.78, 10.424], [-6.147, -3.54, 10.438], [-6.161, 1.79, 10.477], [-3.147, -1.005, 12.432], [-5.932, -3.375, 12.77], [-3.105, 1.847, 12.811], [-6.058, 2.001, 12.831], [-4.67, 4.278, 12.874], [-1.511, 3.964, 12.99], [-0.881, -0.362, 13.525], [-4.78, 0.104, 14.182], [-4.237, -2.462, 14.962], [-1.213, 5.686, 15.082], [-4.55, 2.811, 15.221], [-0.778, 1.595, 15.338], [-3.004, 1.08, 16.626], [-6.08, -1.589, 16.709], [-3.588, 5.1, 16.469], [-6.81, 2.568, 16.634], [-3.682, -1.188, 17.893], [-0.712, 1.573, 18.148], [-4.386, 2.943, 18.04], [-1.387, 5.622, 18.014], [-1.438, -0.684, 19.475], [-4.466, -3.317, 19.444], [-2.168, 3.386, 19.525], [-5.211, 0.68, 19.419], [-3.744, -1.1, 20.876], [-0.609, 1.554, 20.926], [-4.478, 2.915, 20.904], [-1.378, 5.592, 20.9], [-2.94, 1.123, 22.309], [-6.034, -1.542, 22.337], [-3.715, 5.157, 22.327], [-6.752, 2.445, 22.338]]}, "structure_relaxed_in_r2scan": {"lattice_angstrom": [[-1.538, 7.993, 0.0], [-6.153, -5.329, 0.0], [0.12, 1.118, 40.581]], "species": ["Pd", "Pd", "Pd", "Pd", "Sb", "Sb", "Sb", "Sb", "Pd", "Pd", "Pd", "Pd", "Pd", "Si", "Si", "Si", "Si", "Si", "Si", "Si", "C", "C", "C", "C", "C", "C", "C", "Si", "Si", "Si", "Si", "Si", "Si", "Si", "C", "C", "C", "C", "C", "C", "C", "Si", "Si", "Si", "Si", "Si", "Si", "Si", "C", "C", "C", "C", "C", "C", "C", "Si", "Si", "Si", "Si", "Si", "Si", "Si", "C", "C", "C", "C", "C", "C", "C", "Si", "Si", "Si", "Si", "Si", "Si", "Si", "C", "C", "C", "C", "C", "C", "C", "Si", "Si", "Si", "Si", "Si", "Si", "Si", "C", "C", "C", "C", "C", "C", "C", "Si", "Si", "Si", "Si", "Si", "Si", "Si", "C", "C", "C", "C", "C", "C", "C", "Si", "Si", "Si", "Si", "Si", "Si", "Si", "C", "C", "C", "C", "C", "C", "C", "Si", "Si", "Si", "Si", "Si", "Si", "Si", "C", "C", "C", "C", "C", "C", "C", "Si", "Si", "Si", "Si", "Si", "Si", "Si", "Pd", "Pd", "Pd", "Pd", "Sb", "Sb", "Sb", "Sb", "Pd", "Pd", "Pd", "Pd", "Sb", "Sb", "Sb", "Sb", "Pd", "Pd", "Pd", "Pd", "Sb", "Sb", "Sb", "Sb", "Pd", "Pd", "Pd", "Pd", "Sb", "Sb", "Sb", "Sb"], "cartesian_positions_angstrom": [[-1.535, 4.432, -16.854], [-0.751, 0.342, -16.834], [-3.917, -2.209, -16.811], [-4.554, 1.791, -16.823], [-6.14, 3.532, -15.64], [-3.146, 6.187, -15.462], [-2.222, 2.17, -15.504], [-5.383, -0.378, -15.479], [-1.541, 4.443, -13.871], [-1.728, 7.812, -13.717], [-4.289, 2.623, -13.713], [-4.706, -2.434, -13.709], [-3.084, -0.014, -13.542], [-6.132, 3.531, -12.379], [-7.179, 0.8, -12.273], [-3.233, 4.073, -12.256], [-6.503, -2.172, -12.269], [-4.8, 0.889, -12.204], [-1.475, 1.055, -12.196], [-2.988, -1.929, -12.189], [-6.151, 3.553, -10.432], [-1.506, 6.206, -10.414], [-6.182, -1.798, -10.414], [-3.079, 3.594, -10.408], [-1.533, 0.865, -10.344], [-4.6, 0.91, -10.346], [-3.105, -1.771, -10.338], [-1.53, -0.908, -9.774], [-4.639, -0.885, -9.775], [-3.066, 1.798, -9.775], [-1.536, 4.444, -9.757], [-6.146, -3.565, -9.749], [-6.145, 1.789, -9.745], [-4.629, 4.443, -9.744], [-1.531, -0.9, -7.878], [-4.628, -0.889, -7.878], [-3.07, 1.788, -7.879], [-1.536, 4.44, -7.87], [-6.144, -3.556, -7.864], [-4.62, 4.434, -7.86], [-6.154, 1.783, -7.862], [-3.076, -0.001, -7.258], [-1.534, 2.664, -7.238], [-3.076, 5.325, -7.237], [-6.154, 0.002, -7.236], [-6.155, -5.332, -7.233], [-4.615, -2.662, -7.233], [-4.612, 2.663, -7.232], [-4.614, -2.663, -5.342], [-6.154, 0.001, -5.344], [-3.076, -0.0, -5.356], [-4.613, 2.662, -5.341], [-0.001, -0.0, -5.342], [-1.536, 2.664, -5.345], [-3.076, 5.327, -5.344], [-6.153, -3.552, -4.718], [-1.538, 4.44, -4.718], [-4.614, -0.886, -4.72], [-6.154, 1.776, -4.717], [-1.54, -0.889, -4.72], [-3.075, 1.774, -4.72], [-4.614, 4.44, -4.717], [-6.153, -3.553, -2.831], [-1.538, 4.441, -2.831], [-4.615, -0.888, -2.831], [-6.153, 1.776, -2.831], [-1.538, -0.888, -2.831], [-3.077, 1.776, -2.831], [-4.615, 4.441, -2.831], [-1.538, 0.888, -2.204], [-3.077, 3.553, -2.204], [-6.153, -1.776, -2.204], [-1.538, 6.217, -2.204], [-3.077, -1.776, -2.204], [-4.615, 0.888, -2.204], [-6.153, 3.553, -2.204], [-1.538, 0.888, -0.317], [-3.077, 3.553, -0.317], [-6.153, -1.776, -0.317], [-1.538, 6.217, -0.317], [-3.077, -1.776, -0.317], [-4.615, 0.888, -0.317], [-6.153, 3.553, -0.317], [-4.615, -2.664, 0.314], [-6.153, 0.0, 0.314], [-3.077, 0.0, 0.314], [-4.615, 2.664, 0.314], [0.0, 0.0, 0.314], [-1.538, 2.664, 0.314], [-3.077, 5.329, 0.314], [-4.615, -2.664, 2.206], [-6.153, 0.0, 2.206], [-3.077, 0.0, 2.206], [-4.615, 2.664, 2.206], [0.0, 0.0, 2.206], [-1.538, 2.664, 2.206], [-3.077, 5.329, 2.206], [-1.538, 0.888, 2.831], [-3.077, 3.553, 2.831], [-6.153, -1.776, 2.831], [-1.538, 6.217, 2.831], [-3.077, -1.776, 2.831], [-4.615, 0.888, 2.831], [-6.153, 3.553, 2.831], [-1.54, 0.887, 4.713], [-3.073, 3.559, 4.713], [-6.154, -1.78, 4.719], [-1.538, 6.216, 4.717], [-3.078, -1.775, 4.717], [-4.619, 0.891, 4.718], [-6.154, 3.55, 4.721], [-6.156, -3.558, 5.352], [-1.533, 4.443, 5.354], [-4.619, -0.886, 5.345], [-6.16, 1.774, 5.358], [-1.537, -0.888, 5.344], [-3.077, 1.784, 5.336], [-4.614, 4.44, 5.344], [-3.078, 1.789, 7.208], [-4.62, -0.887, 7.228], [-1.54, -0.889, 7.228], [-4.613, 4.437, 7.228], [-6.16, -3.561, 7.241], [-1.528, 4.445, 7.248], [-6.167, 1.772, 7.255], [-3.079, 0.017, 7.827], [-4.619, -2.667, 7.856], [-3.072, 5.331, 7.859], [-4.621, 2.652, 7.86], [-1.542, 2.663, 7.872], [-1.556, 7.988, 7.909], [-6.14, -0.001, 7.907], [-3.088, 0.043, 9.683], [-4.611, -2.68, 9.732], [-4.632, 2.638, 9.747], [-1.54, 2.665, 9.766], [-3.072, 5.323, 9.76], [-0.046, -0.018, 9.843], [-6.121, -0.011, 9.846], [-4.619, 4.411, 10.285], [-1.528, 4.438, 10.378], [-4.534, -0.92, 10.439], [-1.646, -0.9, 10.41], [-3.082, 1.779, 10.422], [-6.148, -3.538, 10.447], [-6.171, 1.78, 10.477], [-3.1, -0.965, 12.463], [-5.887, -3.367, 12.784], [-3.2, 1.874, 12.82], [-6.058, 2.041, 12.852], [-4.644, 4.315, 12.849], [-1.508, 3.93, 12.942], [-0.862, -0.355, 13.604], [-4.812, 0.122, 14.159], [-4.195, -2.45, 14.95], [-1.232, 5.65, 15.093], [-4.565, 2.823, 15.223], [-0.722, 1.615, 15.366], [-2.974, 1.12, 16.616], [-6.036, -1.57, 16.699], [-3.584, 5.092, 16.491], [-6.805, 2.553, 16.671], [-3.639, -1.174, 17.887], [-0.7, 1.616, 18.15], [-4.371, 2.962, 18.017], [-1.4, 5.592, 18.025], [-1.413, -0.676, 19.43], [-4.461, -3.305, 19.449], [-2.166, 3.4, 19.514], [-5.201, 0.673, 19.369], [-3.729, -1.113, 20.854], [-0.64, 1.535, 20.904], [-4.488, 2.88, 20.871], [-1.355, 5.571, 20.9], [-2.968, 1.09, 22.348], [-6.019, -1.586, 22.319], [-3.736, 5.108, 22.317], [-6.764, 2.43, 22.334]]}}], "notes_on_the_results": {"notes": ["the search could add or remove atoms at the chemical potentials given, as if from a reservoir, and the interface energy includes what that gained; had the two crystals been their only source, with pure elements left over, the same cells would give 2.17 J/m², or less if those elements reacted in turn"]}, "run_times": ["structure search with the learned potential PET-MAD (178 atoms): 896 s on 16 vCPUs (AMD EPYC).", "r²SCAN relaxation in our DFT code (178 atoms): 134 s on 16 vCPUs (Intel Xeon).", "r²SCAN single point in our DFT code (178 atoms): 714 s on 16 vCPUs (Intel Xeon)."]}